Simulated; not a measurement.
{"property": "how strain changes a point defect's energies", "host": "bcc Ta", "formula": "Ta", "defect": "Au on a site of Ta", "symbol": "Au_Ta", "method": "Plane-wave PAW DFT, in a supercell of 128 sites with 6×6×6 k-points, Methfessel–Paxton smearing of 0.2 eV and the defect's own symmetry, at 0 K and without vibrations, dispersion or spin–orbit coupling. It started on that site and was rattled and relaxed, and no other site was searched. PBEsol relaxed the atoms to 0.005 eV/Å without strain, and to 0.01 at each strain of the series. r²SCAN and RPBE each moved the atoms again, without strain. Each method has its own lattice and elastic constants, and its cutoff's middle is 390 eV in PBEsol, 450 eV in r²SCAN and 390 eV in RPBE. Each relaxed cell was searched for lower electronic states of that symmetry. A strained one starts from the unstrained structure and magnetic order, so another form may come lower under strain. Dipoles come from the stress less the perfect supercell's, averaged over the defect's own symmetry.", "known_error": "On about 4×4×4 k-points the main method (PBEsol, or RPBE in Fe, Co and Ni) missed 63 measured volumes of solutes and vacancies in elemental metals by just over 25% of their mean size on average, with every clear sign right, which narrowly fails a mark that was set beforehand. It was worst in iron and for both vacancies that were checked, whose contractions came out about twice the measured ones. No compound was checked. The series' departures from straight lines depend on the k-mesh, and are unsure.", "definitions": "Strain and stress are positive in tension. The conventional cell's a lies along x and its b in the plane of x and y, and tensors are listed as xx, yy, zz, yz, xz and xy. The elastic dipole is minus the formation energy's slope in the strain, with the atoms' chemical potentials fixed. The relaxation volume is that energy's slope in the pressure, where 1 Å³ is 6.24 meV/GPa. It's the crystal's change of volume at a fixed number of sites. An atom's listed neighbours are only its nearest, and may leave out bonds that are over about a tenth longer. Under biaxial strain the crystal is a film on the named plane with a free face, and under uniaxial stress a bar along the named direction with free sides, both by linear elasticity.", "notes": [], "host_crystal": {"space_group": "Im-3m", "a_b_c_Å": {"PBEsol": [3.281, 3.281, 3.281], "r²SCAN": [3.304, 3.304, 3.304], "RPBE": [3.339, 3.339, 3.339]}, "volume_per_atom_Å3": {"PBEsol": 17.65, "r²SCAN": 18.04, "RPBE": 18.61}, "bulk_modulus_GPa": {"PBEsol": 206, "r²SCAN": 201, "RPBE": 186}, "elastic_constants_in_PBEsol_GPa": {"C11": 286, "C12": 166, "C44": 77}}, "structure_in_PBEsol": {"point_group_within_0.04_Å": "m-3m", "in_words": "One Au has 8 Ta at 2.88 Å, and lies on a site of Ta, which in the perfect crystal has 8 neighbours at a mean 2.84 Å.", "nearest_atoms_Å": ["Au 0.00 0.00 0.00", "Ta 1.66 1.66 -1.66", "Ta -1.66 -1.66 1.66", "Ta -1.66 -1.66 -1.66", "Ta -1.66 1.66 -1.66", "Ta 1.66 1.66 1.66", "Ta 1.66 -1.66 -1.66", "Ta 1.66 -1.66 1.66", "Ta -1.66 1.66 1.66"]}, "Bader_charges_and_volumes_in_PBEsol": "Au -1.47 e and 22.0 Å³", "elastic_dipole_eV": {"PBEsol": [-2.1, -2.1, -2.1, 0.0, 0.0, 0.0], "r²SCAN": [-2.4, -2.4, -2.4, 0.0, 0.0, 0.0], "RPBE": [-1.8, -1.8, -1.8, 0.0, 0.0, 0.0]}, "relaxation_volume_Å3": {"PBEsol": -1.7, "r²SCAN": -2.0, "RPBE": -1.5}, "slopes_of_the_formation_energy": {"meV_per_%_of_biaxial_strain": {"(1 1 0)": {"PBEsol": 20, "r²SCAN": 24, "RPBE": 18}}, "meV_per_%_of_strain_under_uniaxial_stress": {"[1 0 0]": {"PBEsol": 6, "r²SCAN": 6, "RPBE": 4}}}, "agreement_of_the_methods": "Each of the defect's volumes and slopes has 3 methods. Of the 2 that aren't close to zero, they agree on every sign, and their range is a median 23% of the largest size.", "series_in_PBEsol": {"hydrostatic_pressure": {"volume_change_%": [-1.5, 0.0, 1.5], "pressure_GPa": [3.18, 0.0, -3.0], "defect": {"change_in_formation_energy_meV": [-33, 0, 31], "mean_distance_from_Au_to_its_8_nearest_Ta_Å": [2.862, 2.878, 2.895]}}, "biaxial_strain_on_(1 1 0)": {"strain_%": [-2.0, -1.0, 0.0, 1.0, 2.0], "stress_GPa": [-6.45, -3.11, 0.0, 2.81, 5.25], "volume_change_per_unit_strain": 0.96, "defect": {"change_in_formation_energy_meV": [-40, -20, 0, 20, 41], "mean_distance_from_Au_to_its_8_nearest_Ta_Å": [2.857, 2.868, 2.878, 2.889, 2.898]}}, "uniaxial_stress_along_[1 0 0]": {"strain_%": [-1.0, 0.0, 1.0], "stress_GPa": [-1.66, 0.0, 1.61], "volume_change_per_unit_strain": 0.26, "defect": {"change_in_formation_energy_meV": [-6, 0, 5], "mean_distance_from_Au_to_its_8_nearest_Ta_Å": [2.875, 2.878, 2.881]}}}, "run_times": ["PBEsol relaxation, in the DFT code (128 atoms): 73 s on 32 vCPUs (Intel Xeon).", "PBEsol relaxation and search for lower states of the perfect supercell, in the DFT code (128 atoms): 123 s on 32 vCPUs (AMD EPYC).", "PBEsol relaxation and search for lower states, in the DFT code (128 atoms): 582 s on 32 vCPUs (Intel Xeon).", "PBEsol relaxations and searches for lower states under strain of the perfect supercell, in the DFT code, 3 runs (128 atoms): 315 to 1,614 s each on 32 vCPUs (AMD EPYC).", "PBEsol relaxations and searches for lower states under strain, in the DFT code, 3 runs (128 atoms): 1,932 to 4,194 s each on 32 vCPUs (AMD EPYC 9755, Intel Xeon).", "r²SCAN relaxation and search for lower states of the perfect supercell, in the DFT code (128 atoms): 304 s on 32 vCPUs (AMD EPYC).", "r²SCAN relaxation and search for lower states, in the DFT code (128 atoms): 2,772 s on 32 vCPUs (Intel Xeon).", "RPBE relaxation and search for lower states of the perfect supercell, in the DFT code (128 atoms): 116 s on 32 vCPUs (AMD EPYC).", "RPBE relaxation and search for lower states, in the DFT code (128 atoms): 834 s on 32 vCPUs (Intel Xeon)."]}